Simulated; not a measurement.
{"property": "cleavage", "host": "Al3Sc", "host_structure": "L1₂", "plane": "(1 0 0)", "series": ["The cleavage of L1₂ Al3Sc", "The cleavage of L1₂ crystals on (1 0 0)"], "definition": "The work of separation is the energy to part the crystal at a cut, per unit area, and so is the sum of the two new faces' energies. The rigid one moves the two sides apart with no atom relaxed, and the traction is its slope with the opening. The cut is the one with the lowest relaxed work that was found in the plane's own cell, and the lowest work also counts any wider cell that was searched. Griffith's toughness is the stress intensity at which a sharp mode-I crack on this plane releases the lowest work, by anisotropic elasticity in plane strain. It is given as a range over the directions of the crack's front. It leaves out lattice trapping and plastic flow, so a ductile metal's real toughness is far higher. The z axis is the plane's normal, so a slab's upper face is (1 0 0).", "method": "r²SCAN in VASP 6.6.1 (a patched build), on 16 atoms that are 16.3 Å thick, in a cell of 4.08 × 4.08 Å, with about 12.5 Å of vacuum once they're apart. The learned potential PET-MAD ranked 3 cuts of the plane's own cell, and searched the lowest for other forms, in 62 relaxations from shakes and bursts of heat. It searched 2 doubled cells and the 2×2 one likewise, for reconstructions and stepped cuts, in 528 more. r²SCAN then relaxed the starts that are listed, and every value and structure here is DFT's. No atom was added or removed, and a reconstruction of a longer period would be missed. Proposed forms in which a layer peels off were left out, since in a metastable crystal they begin another phase. So were clean faces on which the search's heat or hard shakes had put an atom on another element's site, or sunk one metal below another, which takes diffusion. The slab's middle, with 4 of its atoms, was held as in the crystal. The rest was relaxed on 49 k-points, and the energy is on 128 k-points, with Methfessel–Paxton smearing of 0.2 eV and, where its faces differ, a dipole correction. A relaxation had that only if the slab has a gap and its two vacuum levels differ by over 1 eV. The closed cell has the same points in the plane, and its cut was opened by lengthening its third vector, with fewer points along that as it opens, which can move the curve's tail by up to 3% of the work. All values are from plane waves to 600 eV and the PAW datasets Al and Sc_sv_GW. Stresses were corrected for the basis's Pulay stress. Moments, parallel on each face, were tried on any d elements among the atoms that lose bonds. A magnetic state is given if it's over 4 meV lower, so where moments are just setting in, a traction can be too high by a few per cent of the peak. PBEsol, RPBE and r²SCAN+rVV10 repeated the key energies, and the traction at r²SCAN's peak, as single points on its structures, strained to their own lattices, but for r²SCAN+rVV10, which is on r²SCAN's. The other functionals had the starting moments of r²SCAN's magnetic states, and tried no others. Bader's charges are from critic2. Neighbours are listed out to 3.52 Å, or to 1.22 times the nearest one's distance if that is more, and gaps are those on the k-mesh. There is no spin–orbit coupling, zero-point motion or temperature.", "known_errors": "The main method missed its check against published measurements, most of them taken from abstracts or at second hand: Griffith's toughness was off by 64% (1.3 MPa√m) at the median of 12 measured planes of metallic crystals, and too low in 9, as plastic flow adds to the real one, and the order was right in 60% of the pairs whose measurements differ by over 30%. The plane of lowest toughness was one that is seen to cleave most readily in 36 of 47 crystals. In a sample of planes, a finer k-mesh or a thicker slab moved the work by under 1%, but by 3% where a face reconstructs deeply. Single points in a second code, our DFT code, on the same structures gave most works within 2%, and all within about 4%. With dispersion a slab still attracts its images: twice the vacuum raised such functionals' works by up to 0.013 J/m², which is 3% of a layered crystal's. A harder search of the wider cells was then added wherever a wider form competes, except in metallic elements, but such a plane may have a still lower one. The traction is that of the cut of the lowest rigid work, and on the learned potential another cut's peak is over 10% lower in 4% of planes.", "rigid_work_of_separation_J_per_m2": {"r2SCAN": 2.92, "PBEsol": 3.0, "RPBE": 2.45, "r2SCAN+rVV10": 3.23}, "relaxed_work_of_separation_J_per_m2": {"r2SCAN": 2.89, "PBEsol": 2.98, "RPBE": 2.42, "r2SCAN+rVV10": 3.2}, "agreement_on_the_lowest_work": "The methods span 0.78 J/m², or 27% of their mean size.", "peak_traction_GPa": {"r2SCAN": 21.7, "PBEsol": 20.8, "RPBE": 18.3, "r2SCAN+rVV10": 22.1}, "agreement_on_the_traction": "The methods span 3.8 GPa, or 18% of their mean size.", "opening_at_the_peak_r2SCAN_ang": 0.67, "Griffith_toughness_r2SCAN_MPa_sqrt_m": [0.76, 0.76], "stiffness_along_the_normal_r2SCAN_GPa": 206, "cut": {"bonds_broken_in_the_cell": "4 Al–Sc of 2.89 Å, 4 Al–Al of 2.89 Å", "outermost_atoms": "1 Al + 1 Sc on the upper face and 2 Al on the lower", "gap_between_its_atomic_planes_ang": 2.04, "bonds_broken_per_nm2": 48.0, "rigid_work_per_broken_bond_r2SCAN_eV": 0.38}, "perfect_crystal_r2SCAN": {"space_group": "Pm-3m (221)", "conventional_cell_to_which_the_indices_refer": {"a_ang": 4.083}, "atoms": [{"element": "Al", "neighbours_ang": "8 Al at 2.887, 4 Sc at 2.887", "bader_charge_e": -0.41}, {"element": "Sc", "neighbours_ang": "12 Al at 2.887", "bader_charge_e": 1.24}]}, "rigid_opening_r2SCAN": {"columns": ["opening_ang", "energy_J_per_m2", "traction_GPa"], "rows": ["0 | 0.0 | -0.1", "0.15 | 0.077 | 9.72", "0.3 | 0.275 | 16.2", "0.45 | 0.548 | 20.0", "0.6 | 0.861 | 21.5", "0.67 | 1.012 | 21.7", "0.8 | 1.291 | 21.2", "1.05 | 1.771 | 17.6", "1.4 | 2.272 | 11.1", "1.9 | 2.633 | 4.08", "2.6 | 2.79 | 1.32", "3.6 | 2.873 | 0.53", "apart | 2.921 | –"]}, "starts_on_the_coarser_mesh_r2SCAN": [{"start": "the rigid cut", "work_J_per_m2": 2.89, "ended": "as the one given"}, {"start": "a shake of the best", "work_J_per_m2": 2.89}], "relaxed_slab_r2SCAN": {"work_function_eV": {"upper_face": 3.69, "lower_face": 4.42}, "outermost_atoms_of_the_upper_face": [{"element": "Sc", "depth_ang": 0.0, "moved_outwards_ang": 0.05, "moved_sideways_ang": 0.0, "neighbours_ang": "8 Al at 2.891", "bader_charge_e": 1.31}, {"element": "Al", "depth_ang": 0.12, "moved_outwards_ang": -0.07, "moved_sideways_ang": 0.0, "neighbours_ang": "4 Al at 2.809, 4 Sc at 2.889", "bader_charge_e": -0.86}, {"element": "Al", "depth_ang": 2.05, "moved_outwards_ang": 0.04, "moved_sideways_ang": 0.0, "neighbours_ang": "2 Al at 2.809, 4 Al at 2.887, 2 Sc at 2.893, 2 Sc at 2.909, 2 Al at 2.915", "bader_charge_e": -0.41}], "outermost_atoms_of_the_lower_face": [{"element": "Al", "depth_ang": 0.0, "moved_outwards_ang": 0.06, "moved_sideways_ang": 0.0, "neighbours_ang": "6 Al at 2.887, 2 Sc at 2.923", "bader_charge_e": -0.18}, {"element": "Al", "depth_ang": 2.04, "moved_outwards_ang": 0.06, "moved_sideways_ang": 0.0, "neighbours_ang": "4 Al at 2.887, 4 Sc at 2.887, 4 Al at 2.922", "bader_charge_e": -0.41}, {"element": "Sc", "depth_ang": 2.09, "moved_outwards_ang": 0.01, "moved_sideways_ang": 0.0, "neighbours_ang": "8 Al at 2.887, 4 Al at 2.923", "bader_charge_e": 1.26}], "structure": {"cell_ang": [[4.083, 0.0, 0.0], [0.0, 4.083, 0.0], [0.0, 0.0, 26.8]], "atoms_ang": ["Al 0.000 -2.041 6.188", "Al -2.041 0.000 6.188", "Al -2.041 -2.041 8.229", "Sc 0.000 0.000 8.280", "Al 0.000 -2.041 10.320", "Al -2.041 0.000 10.320", "Al -2.041 -2.041 12.374", "Sc 0.000 0.000 12.374", "Al 0.000 -2.041 14.416", "Al -2.041 0.000 14.416", "Al -2.041 -2.041 16.460", "Sc 0.000 0.000 16.468", "Al 0.000 -2.041 18.540", "Al -2.041 0.000 18.540", "Al -2.041 -2.041 20.470", "Sc 0.000 0.000 20.591"]}}, "run_times": ["r²SCAN relaxation of the crystal, in VASP (4 atoms): 341 s on 16 vCPUs (AMD EPYC).", "a search of cuts and their faces on the learned potential PET-MAD (16 atoms): 172 s on 16 vCPUs (AMD EPYC).", "r²SCAN relaxation of a slab, in VASP (16 atoms): 308 s on 16 vCPUs (AMD EPYC).", "r²SCAN trial of moments, in VASP (16 atoms): 368 s on 16 vCPUs (AMD EPYC).", "r²SCAN relaxation of a slab, from a shake, in VASP (16 atoms): 569 s on 16 vCPUs (Intel Xeon).", "r²SCAN single point of the closed cell, in VASP (16 atoms): 216 s on 16 vCPUs (AMD EPYC).", "r²SCAN single point of a slab, in VASP, 2 runs (16 atoms): 438 to 793 s each on 16 vCPUs (AMD EPYC, Intel Xeon).", "r²SCAN single point of a partly opened cut, in VASP, 11 runs (16 atoms): 213 to 516 s each on 16 vCPUs (AMD EPYC, Intel Xeon).", "PBEsol relaxation of the crystal, in VASP (4 atoms): 27 s on 16 vCPUs (AMD EPYC).", "PBEsol single point of the closed cell, in VASP (16 atoms): 175 s on 16 vCPUs (AMD EPYC).", "PBEsol single point of a slab, in VASP, 2 runs (16 atoms): 221 to 241 s each on 16 vCPUs (AMD EPYC, Intel Xeon).", "PBEsol single point of a partly opened cut, in VASP (16 atoms): 154 s on 16 vCPUs (AMD EPYC).", "RPBE relaxation of the crystal, in VASP (4 atoms): 42 s on 16 vCPUs (Intel Xeon).", "RPBE single point of the closed cell, in VASP (16 atoms): 160 s on 16 vCPUs (AMD EPYC).", "RPBE single point of a slab, in VASP, 2 runs (16 atoms): 238 to 262 s each on 16 vCPUs (AMD EPYC, Intel Xeon).", "RPBE single point of a partly opened cut, in VASP (16 atoms): 115 s on 16 vCPUs (AMD EPYC).", "r²SCAN+rVV10 single point of the closed cell, in VASP (16 atoms): 301 s on 16 vCPUs (AMD EPYC).", "r²SCAN+rVV10 single point of a slab, in VASP, 2 runs (16 atoms): 427 to 512 s each on 16 vCPUs (AMD EPYC).", "r²SCAN+rVV10 single point of a partly opened cut, in VASP (16 atoms): 312 s on 16 vCPUs (AMD EPYC).", "a search of faces in a wider cell on the learned potential PET-MAD, 3 runs (32 to 64 atoms): 445 to 2,192 s each on 16 vCPUs (AMD EPYC).", "r²SCAN phonons and stiffness of the unstrained crystal, in VASP (32 atoms): 1,133 s on 32 vCPUs (AMD EPYC)."]}